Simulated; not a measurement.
{"formula": "SrMgAu10", "space_group": "Pmmm", "property": "relaxed structure and formation energy", "method": {"name": "r²SCAN", "program": "dft", "known_error": "On alloys and other crystals with few anions or none in our tests, it missed measured formation enthalpies by 0.05 eV per atom and volumes by 1.5% on average. Its competing phases and elements may have used any of our builds. Put on one zero, their energies agreed within 0.13 meV per atom in nine of ten, but about one magnetic run in fifty ended in another state."}, "notes": ["A learned potential took the relaxation's first steps, and DFT finished it. No distortion of lower symmetry was looked for, except any that an order of spins or orbitals brings, so the crystal may be unstable against one.", "The values with spin–orbit coupling rest on a further run, with no atom moved. All the others leave it out.", "The hull is built from a list of measured and predicted phases of these elements, in the same method. Most of those were relaxed by a learned potential and then loosely by DFT, which in a few left the potential's cell as it was.", "In our tests the cohesive energies of 22 transition metals missed by 0.4 eV per atom on average, and a compound carries its elements' errors in proportion.", "The states at the Fermi level are averaged over about 0.1 eV.", "A label such as Au1 counts that element's sites, in the structure's order.", "The formation energy is relative to fcc Sr (ferromagnetic in r²SCAN, unlike the real metal; the moments lower that metal by about 8 meV per Sr atom), hcp Mg and fcc Au.", "Our list of phases has no other structure of this formula, so none was compared."], "structure": {"cell": {"a": 4.698, "b": 5.524, "c": 9.561}, "sites": [["Sr", "1a", 0, 0, 0], ["Mg", "1g", 0, 0.5, 0.5], ["Au", "1d", 0.5, 0, 0.5], ["Au", "1f", 0.5, 0.5, 0], ["Au", "2q", 0, 0, 0.3454], ["Au", "2r", 0, 0.5, 0.1997], ["Au", "4v", 0.5, 0.2463, 0.2469]], "relaxed_in": "r²SCAN", "before_relaxation": {"source": "a calculated one from the Alexandria database", "space_group": "Pmmm", "cell": {"a": 4.729, "b": 5.593, "c": 9.677}, "sites": [["Sr", "1a", 0, 0, 0], ["Mg", "1g", 0, 0.5, 0.5], ["Au", "1d", 0.5, 0, 0.5], ["Au", "1f", 0.5, 0.5, 0], ["Au", "2q", 0, 0, 0.3451], ["Au", "2r", 0, 0.5, 0.1955], ["Au", "4v", 0.5, 0.2466, 0.2471]]}}, "values": {"formation_energy_eV_per_atom": -0.307, "energy_above_hull_meV_per_atom": 74, "cohesive_energy_eV_per_atom": 3.45, "band_gap_eV": 0.0, "states_at_fermi_level_per_eV_per_atom": 0.27, "unenhanced_sommerfeld_coefficient_mJ_per_K2_per_mol_of_atoms": 0.64, "density_g_per_cm3": 13.93, "volume_Å3_per_atom": 20.68, "magnetic_order": "none", "formation_energy_with_spin_orbit_eV_per_atom": -0.316, "band_gap_with_spin_orbit_eV": 0.0, "states_at_fermi_level_with_spin_orbit_per_eV_per_atom": 0.27, "dimensions_of_bonding": 3, "is_polar": false, "nearest_neighbours_Å": {"Au–Au": 2.72, "Mg–Au": 2.87, "Sr–Au": 3.3}, "neighbours": {"Sr": "18 Au at 3.30 to 3.63 Å", "Mg": "18 Au (6 at 2.87 to 3.13 and 12 at 3.63 to 3.65 Å)", "Au1": "8 Au at 2.78 Å and 4 Mg at 3.63 Å [distorted icosahedron]", "Au2": "8 Au (4 at 2.74 and 4 at 3.03 Å) and 4 Sr at 3.63 Å", "Au3": "9 Au at 2.78 to 3.09 Å, 2 Mg at 3.13 Å and 1 Sr at 3.30 Å", "Au4": "8 Au (4 at 2.77, 2 at 3.03 and 2 at 3.09 Å), 1 Mg at 2.87 Å and 2 Sr at 3.36 Å", "Au5": "8 Au at 2.72 to 2.87 Å, 2 Sr at 3.60 Å and 2 Mg at 3.65 Å [distorted icosahedron]"}, "lowest_mixture_of_other_formulas": [{"formula": "SrAu5", "space_group": "P6/mmm", "share_of_atoms": 0.5, "formation_energy_eV_per_atom": -0.482, "structure_is_from": "the Materials Project"}, {"formula": "Mg2Au9", "space_group": "C2/m", "share_of_atoms": 0.417, "formation_energy_eV_per_atom": -0.304, "structure_is_by_analogy": true}, {"formula": "MgAu10", "space_group": "C2/m", "share_of_atoms": 0.083, "formation_energy_eV_per_atom": -0.155, "structure_is_by_analogy": true}], "energy_above_that_mixture_meV_per_atom": 74}, "notes_on_the_results": {"notes": ["No lower state came from starting with parallel spins."]}, "run_times": {"relaxation_and_ground_state": ["The learned potential PET-MAD, first guess at the structure, which DFT may not use (12 atoms): 14 s on 4 vCPUs (AMD EPYC).", "r²SCAN single point, 4 runs (12 atoms): from 22 s (144 k-points, light settings) to 39 s (144 k-points, spin-polarised, light settings) on 4 vCPUs (Intel Xeon), summing to 2.0 min.", "r²SCAN single point (12 atoms, 378 k-points): 20 s on 16 vCPUs (Intel Xeon).", "r²SCAN relaxation, 2 runs (12 atoms): 8 s (144 k-points, 4 steps) and 23 s (378 k-points, 5 steps) on 16 vCPUs (Intel Xeon).", "r²SCAN single point with band energies (12 atoms, 180 k-points, bands at 170 k-points): 22 s on 16 vCPUs (Intel Xeon).", "r²SCAN single point with density of states (12 atoms, 72 k-points, 576-point k-mesh for the density of states): 8 s on 16 vCPUs (AMD EPYC).", "r²SCAN+SOC single point with density of states (12 atoms, 72 k-points, 576-point k-mesh for the density of states): 24 s on 16 vCPUs (AMD EPYC).", "Together these used 37 vCPU-minutes."]}}